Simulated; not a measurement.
{"formula": "TiCoPd", "space_group": "C2/m", "property": "magnetic ground state among collinear orders", "method": {"name": "r²SCAN", "program": "dft", "known_error": "On metals of V to Ni other than oxides and halides in our tests, it told rightly whether a magnet has a net moment or is an antiferromagnet in 82 of 96, made strong magnets' net moments 14% too large on average, and gave moments to 13 of 22 that have no magnetic order. Its competing phases and elements may have used any of our builds. Put on one zero, their energies agreed within 0.13 meV per atom in nine of ten, but about one magnetic run in fifty ended in another state."}, "notes": ["The moments are spins alone, and a site's is that within a sphere whose radius is about 0.4 of its atom's shortest bond.", "r²SCAN puts the magnetic metals Cr, Fe and Co too low in energy beside many of their compounds, so one that has been made can seem unstable, most of all where that element is among its competing phases.", "Plain r²SCAN's moments in the antiferromagnetic metals that we tested were about right where the measured ones are large, but 1 to 2 μB too high where those are about 2 μB or less. Plain r²SCAN also gives moments, small or large, to many metals that have no magnetic order."], "caution": "Some of these results are doubtful; see the notes after them.", "structure": {"cell": {"a": 9.137, "b": 3.004, "c": 6.483, "beta": 110.48}, "sites": [["Ti", "4i", 0.0172, 0, 0.2419], ["Co", "4i", 0.3397, 0, 0.9539], ["Pd", "4i", 0.3329, 0, 0.389]], "relaxed_in": "r²SCAN", "starting_structure": "a calculated one from the Alexandria database"}, "values": {"magnetic_order": "antiferromagnetic", "kind_of_order_is_decided_in_this_method": true, "net_moment_μB_per_formula_unit": 0.0, "site_moments_μB": {"Ti": [0.29, -0.29], "Co": [1.65, -1.65]}, "list_of_orders": [{"order": "the ground state's order (spins opposed in none of the Co–Co pairs at 2.47 Å, none at 2.77 Å and all at 5.62 Å)", "energy_meV_per_magnetic_atom": -0.3}, {"order": "parallel spins", "energy_meV_per_magnetic_atom": 0}, {"order": "spins opposed in none of the Co–Co pairs at 2.47 Å, all at 2.77 Å and none at 5.62 Å", "energy_meV_per_magnetic_atom": 12.4}, {"order": "spins opposed in none of the Co–Co pairs at 2.47 Å, all at 2.77 Å and all at 5.62 Å", "energy_meV_per_magnetic_atom": 13.7}, {"order": "spins opposed in all of the Co–Co pairs at 2.47 Å, none at 2.77 Å and all at 5.62 Å", "energy_meV_per_magnetic_atom": 112}]}, "ground_state": {"method": "r²SCAN", "program": "dft", "energy_above_hull_meV_per_atom": 51}, "notes_on_the_results": {"notes": ["By their coarse meshes of k-points, the list's energies can be several meV off.", "Spins are parallel out to 4.90 Å, and opposed in all of the Co–Co pairs at 5.73 Å and in none at 6.01 Å. The spins form alternating (001) layers, 6.1 Å apart.", "This is the lowest state found from 13 collinear starts. The list's distances and energies, per Co, are from rougher runs with fewer k-points, on the structure relaxed from parallel spins. With the two compared states relaxed and with the full k-points, this state lies 5.2 meV per Co below parallel spins. The list leaves out further states, from +106 up."]}}